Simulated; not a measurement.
{"property": "capture of carriers at a defect's level", "host": "wurtzite GaN", "formula": "GaN", "space_group": "P6_3mc", "defect": "S on a site of N next to a vacancy of Ga", "symbol": "S_N–v_Ga", "level": "(0/-1)", "series": ["Capture at the levels of S_N–v_Ga in wurtzite GaN", "Capture at the (0/-1) level of S_N in wurtzite GaN, alone and with a neighbouring defect", "Capture at the (0/-1) level of v_Ga in wurtzite GaN, alone and with a neighbouring defect"], "method": "Every value is calculated by DFT, and not measured, in our plane-wave PAW DFT code. Each is under its method's name: the screened hybrid HSE06; DD-r²SCAN, which is r²SCAN with a share of 1/ε∞ = 0.184 of unscreened exact exchange; the middle-range hybrid HISS; or plain r²SCAN, whose gap is too narrow. The cell has 156 sites, on r²SCAN's lattice, with one mean-value k-point and smooth cutoffs centred on 480 eV (HSE06 and HISS) and 510 eV (DD-r²SCAN and r²SCAN). Each charge's start came from a search of many sites, shapes and spins in r²SCAN and HSE06, on an earlier build. HSE06 relaxed those starts. To find two states that a downhill path joins, one charge's structure is then given the other charge and relaxed. Each method relaxed both states at those spins, and followed each along the line through the minima, with closed shells kept unpolarised. Lower electronic states were searched for at both minima's structures, and not at the other points. The points take a looser SCF tolerance than the default, which moved a test's energy by under 0.2 meV. Where the carrier leaves its orbital on the defect, the difference of the two curves is extended as a straight line. Levels have Kumagai and Oba's correction (Phys. Rev. B 89, 195205), and count from that method's own band edges. The ions beyond the cell are added, as a second vibration that a point charge displaces, to the relaxation energies, Huang–Rhys factors, light, barriers and cross-sections. Cross-sections follow Alkauskas, Yan and Van de Walle (Phys. Rev. B 90, 075202), on each method's anharmonic curves. All take HSE06's electron–phonon coupling with the bands within 26 meV of the edge, uncorrected for the cell's charge, and a point charge's Sommerfeld factor at HSE06's harmonic mean mass. That analysis is by our own code. There is no spin–orbit coupling, dispersion term, vibrational entropy or narrowing of the gap by vibrations.", "lab_check": {"result": "This kind missed most of the marks that were set before it was compared with measurements. Only its levels passed. The figures are HSE06's, mostly for Si, Ge and GaN, and no gate oxide or silicon nitride was checked.", "levels": "Passed in HSE06 and DD-r²SCAN, and missed in the other two. 55 of 57 were found, and missed by 0.13 eV on average (10% of the gap), and by up to 0.67. DD-r²SCAN's missed by 0.13, HISS's by 0.18 and r²SCAN's by 0.28. Differences within a host missed by 0.14 eV, which is 90% of their mean size, though those over 0.2 eV had the right sign in 93% of pairs. The only three in oxides (Ga₂O₃ and ZnO) were all about 0.4 eV too shallow (34 to 71% of their depth). HSE06's gaps of GaN and AlN are 8% too narrow, and the other hybrids' 5 to 16% too wide. Oxides' gaps may be further off.", "relaxation_energies": "Missed. 20 were too large by 0.17 eV on average (53% of the measured mean), as an offset and not a factor, and the other hybrids' were larger still. In GaN about 0.07 eV of that comes from how the measured ones are defined. Changes within a host were good to 28%, and those over 0.1 eV had the right sign in 96% of pairs. Ten phonon energies were 37% too low, largely as they leave out the ions beyond the cell.", "light": "Missed. All 16 energies were too low, by 0.45 eV on average (17%; DD-r²SCAN's missed by 12% and HISS's by 11%) and by up to 1.3 in ZnO, though changes over 0.2 eV within a host all had the right sign. Ten widths in GaN were within 11% on average, but their order was unreliable.", "cross_sections": "Missed badly. 30 of 44 got a value. The 16 that release under three times their relaxation energy were off by a median factor of 10, and by up to 10⁵. The other 14 were off by a median factor of about 6,000, and by up to 10¹⁰ or more, nearly all too low, as were all 7 at attractive centres.", "barriers": "Missed. The cross-sections' own had a value for only 11, which missed by 0.02 eV on average, or as much as their size. Of the 16 classical barriers on the curves, 8 were under 0.1 eV, and the rest were 0.12 to 2.3 eV. So a high barrier or a small cross-section here doesn't show that the real capture is slow."}, "known_error": "A random sample, of 69 levels of 25 defects, was repeated in HSE06 in a cell about twice as large, at one k-point. In gaps over 2 eV the levels moved by 0.3% of the gap on average, the relaxation energies by 1.5% of their mean and the barriers by 5% of theirs. In narrower gaps those were 1.3%, 7% and 27%, the last mostly in a few cases. Cross-sections typically moved under twofold, but at worst by over 10⁵ (in Ge). By the later, fuller set of those repeats, about one in nine distances between the minima, and one in seven Huang–Rhys factors, moved by 10% or more. Searching 26 crossings in all coordinates changed their barriers by about 20% of their mean, and lowered 5 by over 0.1 eV. In a small cell, VASP's HSE06 repeated 172 sums of the two relaxation energies to 0.3% of their mean in the wider gaps, and to 0.5% in the narrower. In one more it ended in another electronic state, and was 55% higher. A barrier that rests on an extended curve is rough. Searching 61 defects again, with three times the random moves, found a lower state at 7 of their 183 stable charges (4%).", "definitions": "Q is the mass-weighted distance along the straight line from the higher charge's minimum (x = 0) to the lower's (x = 1). A charge's relaxation energy is its energy at the other's structure above its own minimum. Its phonon energy is from the cell's curvature along Q about that minimum, and its Huang–Rhys factor counts the phonons in its relaxation. A barrier on the curves is the least classical energy at which the two states meet, with the carrier at its band's edge. Tunnelling or a crossing off the line can make a real activation energy far lower, and a repulsive centre's field adds to it. Marcus's is (released − λ)²/4λ, for the mean relaxation energy λ, where the two are within twofold. A capture is inverted if it releases more than the final charge's relaxation energy. Light's energies are vertical ones, between the level and that band's edge. They're given where they lie in the gap and both charges keep the carrier on the defect, and don't show that it glows. A width is at half height, for a Gaussian. It takes one vibration along the line for all those in the cell, and so is narrower than they would give wherever soft and stiff ones both take part. A cross-section is for direct capture by many phonons alone, into one final structure, and is the coefficient over √(3kT/m), with the density-of-states mass. It leaves out capture through excited or hydrogen-like states, other vibrations, Auger capture and light, so a real one can be far larger. The carrier is taken to be in its band, though many oxides trap holes by themselves. A host's atom between the sites, with an empty site beside it, has sometimes just swung aside by about 1 Å, with its bonds whole. A small v is a vacancy.", "notes_with_values_in_HSE06_unless_they_name_another_method": ["Some of these results are doubtful; see the notes after them."], "band_gap_eV": {"HSE06": 3.21, "DD-r²SCAN": 3.69, "HISS": 4.06, "r²SCAN": 2.36}, "level_above_valence_band_eV": {"HSE06": 1.51, "DD-r²SCAN": 1.82, "HISS": 1.95, "r²SCAN": 1.02}, "distance_between_the_minima_u½Å": {"HSE06": 1.63, "DD-r²SCAN": 1.64, "HISS": 1.66, "r²SCAN": 1.51}, "longest_move_of_an_atom_Å": {"HSE06": 0.1, "DD-r²SCAN": 0.1, "HISS": 0.1, "r²SCAN": 0.09}, "part_of_each_relaxation_energy_from_ions_beyond_the_cell_eV": 0.14, "states": [{"charge": 0, "net_spin_μB": 2, "structure_in_HSE06": "One S lies 0.42 Å from a 4-fold site of N, with 3 Ga at 2.25 to 2.29 Å. A 4-fold site of Ga is empty, 1.52 Å from the S.", "relaxation_energy_eV": {"HSE06": 0.58, "DD-r²SCAN": 0.62, "HISS": 0.68, "r²SCAN": 0.4}, "phonon_energy_meV": {"HSE06": 37, "DD-r²SCAN": 38, "HISS": 40, "r²SCAN": 35}, "Huang_Rhys_factor": {"HSE06": 13.0, "DD-r²SCAN": 14.0, "HISS": 15.0, "r²SCAN": 8.8}}, {"charge": -1, "net_spin_μB": 1, "structure_in_HSE06": "One S lies 0.40 Å from a 4-fold site of N, with 3 Ga at 2.24 to 2.27 Å. A 4-fold site of Ga is empty, 1.55 Å from the S.", "relaxation_energy_eV": {"HSE06": 0.63, "DD-r²SCAN": 0.66, "HISS": 0.72, "r²SCAN": 0.42}, "phonon_energy_meV": {"HSE06": 40, "DD-r²SCAN": 41, "HISS": 43, "r²SCAN": 38}, "Huang_Rhys_factor": {"HSE06": 14.0, "DD-r²SCAN": 14.0, "HISS": 15.0, "r²SCAN": 8.9}}], "electron_capture": {"reaction": "S_N–v_Ga(0) + e⁻ → S_N–v_Ga(-1)", "centre": "neutral", "energy_released_eV": {"HSE06": 1.7, "DD-r²SCAN": 1.88, "HISS": 2.1, "r²SCAN": 1.34}, "barrier_rests_on_an_extended_curve_in": "HSE06, DD-r²SCAN, HISS and r²SCAN", "Marcus's_barrier_eV": {"HSE06": 0.5, "DD-r²SCAN": 0.59, "HISS": 0.7, "r²SCAN": 0.53}, "emitted_light_eV": {"HSE06": 1.07, "DD-r²SCAN": 1.22, "HISS": 1.39, "r²SCAN": 0.92}, "its_width_at_0_K_eV": {"HSE06": 0.41, "DD-r²SCAN": 0.43, "HISS": 0.45, "r²SCAN": 0.31}, "absorbed_light_that_frees_the_carrier_eV": {"HSE06": 2.29, "DD-r²SCAN": 2.5, "HISS": 2.79, "r²SCAN": 1.74}, "direct_multiphonon_cross_section_at_300_K_cm²": {"HSE06": 1.8e-20, "DD-r²SCAN": 3.5e-21, "HISS": 3.8e-22, "r²SCAN": 4e-21}, "its_range_among_the_hybrids_in_decades": 1.7, "in_HSE06": {"coupling_eV_per_u½Å": 0.0081, "coupling_taken_at": "S_N–v_Ga(-1)", "Sommerfeld_factor_at_300_K": 1.0, "coefficient_at_300_K_cm³_per_s": 4.8e-13, "cross_section_cm²": {"150 K": 5.4e-21, "450 K": 7.6e-20}, "its_activation_energy_near_300_K_eV": 0.08}}, "hole_capture": {"reaction": "S_N–v_Ga(-1) + h⁺ → S_N–v_Ga(0)", "centre": "attractive", "energy_released_eV": {"HSE06": 1.51, "DD-r²SCAN": 1.82, "HISS": 1.95, "r²SCAN": 1.02}, "barrier_rests_on_an_extended_curve_in": "HSE06, DD-r²SCAN and HISS", "Marcus's_barrier_eV": {"HSE06": 0.34, "DD-r²SCAN": 0.54, "HISS": 0.56, "r²SCAN": 0.23}, "emitted_light_eV": {"HSE06": 0.93, "DD-r²SCAN": 1.19, "HISS": 1.27, "r²SCAN": 0.62}, "its_width_at_0_K_eV": {"HSE06": 0.37, "DD-r²SCAN": 0.41, "HISS": 0.44, "r²SCAN": 0.31}, "absorbed_light_that_frees_the_carrier_eV": {"HSE06": 2.14, "DD-r²SCAN": 2.48, "HISS": 2.67, "r²SCAN": 1.44}, "doubts_on_the_cross_section": "An attractive centre often captures much faster through its hydrogen-like states.", "direct_multiphonon_cross_section_at_300_K_cm²": {"HSE06": 1.3e-18, "DD-r²SCAN": 5.7e-20, "HISS": 3.2e-20, "r²SCAN": 1.5e-17}, "its_range_among_the_hybrids_in_decades": 1.6, "in_HSE06": {"coupling_eV_per_u½Å": 0.0087, "coupling_taken_at": "S_N–v_Ga(0)", "Sommerfeld_factor_at_300_K": 12.0, "coefficient_at_300_K_cm³_per_s": 1.3e-11, "cross_section_cm²": {"150 K": 9.4e-19, "450 K": 2.9e-18}, "its_activation_energy_near_300_K_eV": 0.04}}, "agreement_between_methods": {"the_level_lies": {"in the gap's lower half": "HSE06, DD-r²SCAN, HISS and r²SCAN"}, "the_lower_barrier_on_the_curves_is": {"neither, within 0.05 eV or both too high": "HSE06 and HISS", "the electron's": "DD-r²SCAN", "the hole's": "r²SCAN"}, "the_electron's_capture_is": {"inverted": "HSE06, DD-r²SCAN, HISS and r²SCAN"}, "the_hole's_capture_is": {"inverted": "HSE06, DD-r²SCAN, HISS and r²SCAN"}, "range_of_λ_among_the_hybrids_as_percent_of_its_mean": 14}, "atoms_in_HSE06": {"orbital_that_takes_the_carrier": "By Löwdin's projections at x = 0.5 and one k-point, which can make like atoms differ, it has 70% on N3 (mostly p), and 4% on the half of the atoms that is furthest from the defect.", "bonds_and_near_distances_that_change_most_Å_from_0_to_-1": ["N3–Ga6 1.928 → 1.847", "N3–Ga5 1.932 → 1.855", "Ga4–N3 1.929 → 1.854", "N3–N2 3.645 → 3.583", "Ga7–N5 1.957 → 1.994", "Ga3–S1 2.291 → 2.255", "Ga5–N4 1.972 → 2.007", "N1–N2 3.538 → 3.565", "N1–S1 3.012 → 3.038"], "shortest_distances_between_a_vacancy's_neighbours_Å": ["N–S 3.01 → 3.04 (3.18 in the perfect crystal)", "N–S 3.08 → 3.06 (3.18 in the perfect crystal)", "N–S 3.07 → 3.08 (3.18 in the perfect crystal)", "N–N 3.54 → 3.51 (3.18 in the perfect crystal)", "N–N 3.54 → 3.57 (3.18 in the perfect crystal)", "N–N 3.65 → 3.58 (3.18 in the perfect crystal)"], "columns": "atom | place at x = 0, in Å from the defect's middle | move to x = 1, in Å | moments at x = 0 and 1, in μB | Bader charges likewise", "nearest_atoms": ["S1 | 0.62 -0.38 -0.24 | 0.01 0.00 -0.04 | 0.06 0.03 | -0.97 -0.96", "N1 | -0.62 2.36 -0.44 | 0.00 0.03 -0.03 | 0.02 0.01 | -1.66 -1.66", "N2 | -2.43 -0.68 -0.49 | 0.00 0.00 -0.01 | 0.75 0.75 | -1.22 -1.21", "N3 | -0.60 0.36 2.48 | -0.01 0.00 -0.08 | 0.74 0.01 | -1.22 -1.67", "Ga1 | 0.97 -2.53 0.30 | 0.00 0.02 0.01 | 0.00 0.00 | 1.61 1.60", "Ga2 | 2.66 0.47 0.30 | -0.01 0.00 0.01 | 0.01 0.01 | 1.61 1.61", "Ga3 | 0.94 -0.52 -2.51 | 0.01 -0.01 -0.01 | 0.01 0.00 | 1.62 1.61", "Ga4 | 1.03 -0.58 2.85 | -0.09 0.05 -0.01 | 0.02 0.00 | 1.70 1.69", "Ga5 | -0.61 2.27 2.82 | 0.00 -0.09 -0.01 | 0.02 0.00 | 1.70 1.69", "Ga6 | -2.25 -0.57 2.85 | 0.07 0.04 -0.01 | 0.03 0.00 | 1.70 1.69", "N4 | -0.62 2.22 4.79 | 0.00 0.02 0.02 | 0.03 0.00 | -1.68 -1.69", "Ga7 | -0.61 0.37 5.42 | 0.00 0.00 -0.05 | 0.01 0.00 | 1.69 1.69", "N5 | -0.62 0.38 7.37 | 0.00 0.00 -0.01 | 0.00 0.00 | -1.69 -1.69"]}, "curves_in_HSE06": {"columns": "x | Q in u½Å | the cell's energy in eV above its own minimum, of S_N–v_Ga(0) | of S_N–v_Ga(-1). Brackets mark a point that the curve leaves out, as one charge's electrons are changing their state there or before it, and a dash one that wasn't obtained.", "points": ["-2.51 | -4.08 | 2.586 | –", "-1.81 | -2.95 | 1.390 | –", "-1.17 | -1.91 | 0.593 | –", "-0.56 | -0.91 | 0.137 | (0.671)", "0.00 | 0.00 | 0.000 | 0.485", "0.25 | 0.41 | 0.028 | 0.279", "0.50 | 0.81 | 0.112 | 0.126", "0.75 | 1.22 | 0.252 | 0.032", "1.00 | 1.63 | 0.440 | 0.000", "1.52 | 2.48 | (0.644) | 0.146", "2.06 | 3.35 | – | 0.608", "2.59 | 4.22 | – | 1.408", "3.15 | 5.12 | – | 2.607"]}, "host_crystal": {"primitive_cell_Å": ["3.1839 0.0000 0.0000", "-1.5920 2.7574 0.0000", "0.0000 0.0000 5.1846"], "supercell_matrix": [[3, -1, 1], [-2, -3, 2], [1, -2, -2]], "nearest_image_Å": 12.6, "means_over_directions_in_r²SCAN": {"optical_permittivity": 5.43, "static_permittivity": 9.95, "mean_longitudinal_optical_phonon_meV": 91}, "masses_of_one_band_and_valley_in_HSE06": {"electron": {"density_of_states": 0.2, "harmonic_mean": 0.2}, "hole": {"density_of_states": 1.4, "harmonic_mean": 0.51}}}, "notes_on_the_results": {"notes_with_values_in_HSE06_unless_they_name_another_method": ["In r²SCAN the carrier moves to other atoms on the way to the valence band, and the curves follow it. Its first orbital might give a lower barrier."]}, "run_times": ["HSE06 relaxation and search for lower electronic states in our DFT code, 3 runs (155 atoms): 24 to 32 s each on one H100.", "HSE06 in our DFT code: both charges' relaxations, the points of both curves, and the searches for lower electronic states (155 atoms): 216 s on one H100.", "HSE06 relaxation of the perfect supercell, and band edges in the primitive cell, in our DFT code (156 atoms): 19 s on one H200.", "HSE06 electron–phonon couplings with the band edges in our DFT code (155 atoms): 158 s on one H100.", "DD-r²SCAN in our DFT code: both charges' relaxations, the points of both curves, and the searches for lower electronic states (155 atoms): 300 s on one H100.", "DD-r²SCAN relaxation of the perfect supercell, and band edges in the primitive cell, in our DFT code (156 atoms): 17 s on one H200.", "HISS in our DFT code: both charges' relaxations, the points of both curves, and the searches for lower electronic states (155 atoms): 247 s on one H100.", "HISS relaxation of the perfect supercell, and band edges in the primitive cell, in our DFT code (156 atoms): 28 s on one H200.", "r²SCAN in our DFT code: both charges' relaxations, the points of both curves, and the searches for lower electronic states (155 atoms): 1,067 s on 32 vCPUs (AMD EPYC 9755).", "r²SCAN relaxation of the perfect supercell, and band edges in the primitive cell, in our DFT code (156 atoms): 12 s on one H200."]}